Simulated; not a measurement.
{"formula": "Cu3Si", "space_group": "P6_3/mmc", "property": "electric field gradients and quadrupole couplings", "method": {"name": "r²SCAN", "program": "dft", "known_error": "In our tests on 74 crystals, 83 quadrupole couplings of various elements lay typically 10% from the measured ones, and within 25% four times in five, though small ones can be far off."}, "notes": ["The gradients are for atoms at rest. Vzz is the tensor's principal value of largest size. A coupling is the size of eQVzz/h, for the isotope's tabulated quadrupole moment Q (Stone, IAEA, INDC(NDS)-0833, 2021)."], "caution": "Some of these results are doubtful; see the notes after them.", "values": {"sites": {"Cu": {"Vzz_1e21_V_per_m2": -1.18, "asymmetry": 0.12, "Vzz_axis": "at right angles to c", "isotope": "63Cu", "quadrupole_coupling_size_MHz": 6.28, "highest_NQR_line_MHz": 3.15}, "Si": {"Vzz_1e21_V_per_m2": -0.15, "asymmetry": 0.0}}}, "structure": {"cell": {"a": 5.119, "c": 4.103}, "sites": [["Cu", "6h", 0.8323, 0.6646, 0.25], ["Si", "2c", "1/3", "2/3", 0.25]], "relaxed_in": "r²SCAN", "starting_structure": "a calculated one from the Materials Project"}, "ground_state": {"method": "r²SCAN", "program": "dft", "energy_above_hull_meV_per_atom": 24, "magnetic_order": "none"}, "notes_on_the_results": {"notes": ["Among the atoms of Cu, Vzz lies along 3 different directions.", "By Löwdin's projections, Cu's d orbitals hold 9.74 electrons, and dxy + dx²−y² − (dxz + dyz)/2 − dz² is −0.03, with z along the axis of Vzz. These counts move charge from anions to cations, so they compare only between sites with like neighbours, and to about 0.03 electron. A positive imbalance makes Vzz more positive, but uneven p orbitals, which aren't counted, often outweigh it.", "At Si, a coarser mesh of k-points may change the gradient by up to a quarter, or by 0.04 × 10²¹ V/m² where it is small.", "The remaining notes are on the crystal's structure and ground state.", "Another structure of this formula, one built by analogy in space group Pmmn, lies 11 meV per atom below the crystal."]}, "run_times": {"this_property": ["r²SCAN single point with electric field gradients (8 atoms, 5,120 k-points): 12 s on 16 vCPUs (AMD EPYC).", "r²SCAN single point with electric field gradients (8 atoms, 2,352 k-points): 17 s on 4 vCPUs (AMD EPYC).", "r²SCAN single point (8 atoms, 1,200 k-points): 14 s on 4 vCPUs (AMD EPYC).", "Together these used 5.3 vCPU-minutes."]}}